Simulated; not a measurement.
{"material": "amorphous Si₀.₈Sc₀.₂O₁.₉ on 4H-SiC", "family": "amorphous insulators on GaN and silicon carbide", "design": {"channel": "4H-SiC", "host": "Si", "guest": "Sc", "share": 0.2, "nitrogen": 0}, "what": "one cell of amorphous Si₀.₈Sc₀.₂O₁.₉", "formula": "Sc8O76Si32", "method": "Quenched from the melt with the learned potential PET-MAD, which also gave the vibrations, and relaxed with its cell in r²SCAN (our DFT code). The gap with vibrations is from one snapshot, so its difference from the gap at rest is noisy. A gap is at Γ. It passes over one filled level for every 20 anions, and up to as many empty ones that are spread over fewer than ten atoms. The optical permittivity is from r²SCAN in VASP.", "check_against_measurements": {"summary": "Barriers for holes were compared with 18 photoemission values from three groups, mostly of simple oxides on GaN. A change of insulator within one group's values was 0.63 eV off, against 1.03 eV for predicting no change, but among the metal oxides alone it was hardly better than predicting no change. Barriers for electrons failed the same check (1.6 eV off, no better than no change), and oxynitrides, the interface's own dipole and the other properties are unchecked.", "properties": {"barrier for holes": {"bar": "missed, with an error in a change of 0.63 eV, where 0.5 was allowed and predicting no change gives 1.03", "least_change_taken_as_resolved": "0.65 eV"}}, "failed": {"barrier for electrons": "an error in a change of 1.63 eV, against a bar of 0.50 and 1.60 for predicting no change"}}, "known_limit": "Against 12 measured cases on GaN and SiC, ten of this method's conduction edges were within about 0.8 eV, as often high as low. MgO's was about 3 eV too low, and that of an oxide of Al and Ti 1.5 eV too high. So a change in the barrier for electrons between insulators was no better than predicting none.", "caveats": ["By our own rule, a cell is partly crystallised if its cations' strongest Bragg peak is over half a perfect crystal's. Glassy ones have 0.15 to 0.4 of it, and some lie between.", "The hybrid's gaps of these glasses can miss those of real films by about 2 eV either way. Silica's is 9.9 eV against a measured 8.9 (Afanas'ev and Stesmans, 2000), and MgO's barriers on GaN are 2.3 eV for holes and 0.1 for electrons, against a measured 1.2 and 2.8 (Supardan and colleagues, 2019)."], "quench_ps": 13.8, "partly_crystallised": false, "density_g_cm3": 2.321, "optical_permittivity_zz": 2.319, "gap_ev": {"r2scan": 5.288, "hse06": 6.731, "dielectric_dependent_pbe0": 9.389, "dielectric_dependent_pbe0_with_vibrations": 9.476}, "cations": {"Sc": {"anions_around": 5.375, "median_bond_angstrom": 2.085}, "Si": {"anions_around": 4.0, "median_bond_angstrom": 1.624}}, "largest_force_left_ev_angstrom": 0.028, "structure_from_learned_potential": {"lattice_angstrom": [[12.052, 0.0, 0.0], [0.0, 12.052, 0.0], [0.0, 0.0, 12.052]], "sites_fractional": [["O", 0.7127, 0.0056, 0.8347], ["O", 0.4031, 0.2366, 0.7728], ["O", 0.0144, 0.1281, 0.5541], ["O", 0.8003, 0.5824, 0.101], ["O", 0.5761, 0.4094, 0.2414], ["O", 0.8036, 0.1081, 0.4697], ["O", 0.0077, 0.6759, 0.7869], ["Si", 0.6596, 0.5251, 0.5484], ["O", 0.887, 0.6805, 0.3638], ["O", 0.1379, 0.7128, 0.9694], ["O", 0.5281, 0.422, 0.7789], ["O", 0.4858, 0.9124, 0.4926], ["O", 0.3914, 0.6641, 0.1684], ["O", 0.1018, 0.0247, 0.7249], ["Si", 0.3136, 0.5395, 0.8105], ["O", 0.4273, 0.6118, 0.794], ["Si", 0.2285, 0.45, 0.4568], ["Si", 0.2005, 0.0135, 0.8159], ["O", 0.167, 0.4357, 0.3394], ["O", 0.205, 0.8914, 0.8722], ["O", 0.1904, 0.3119, 0.9641], ["Si", 0.3907, 0.3444, 0.4762], ["Si", 0.4901, 0.1415, 0.357], ["Si", 0.6411, 0.8174, 0.1548], ["Si", 0.9161, 0.1849, 0.4867], ["O", 0.8159, 0.3034, 0.1067], ["Si", 0.1843, 0.8378, 0.9936], ["O", 0.0048, 0.2243, 0.7588], ["O", 0.5234, 0.0943, 0.8698], ["Sc", 0.0107, 0.7159, 0.2681], ["Si", 0.0974, 0.0168, 0.1562], ["Si", 0.8447, 0.7081, 0.0616], ["O", 0.4038, 0.8533, 0.2779], ["O", 0.9587, 0.7411, 0.1166], ["O", 0.1714, 0.9792, 0.2622], ["O", 0.2003, 0.4637, 0.1255], ["Sc", 0.8411, 0.7002, 0.7605], ["O", 0.7303, 0.6307, 0.5061], ["O", 0.6069, 0.7035, 0.2226], ["O", 0.6468, 0.3867, 0.998], ["Si", 0.7686, 0.972, 0.7159], ["O", 0.8777, 0.0499, 0.6992], ["Sc", 0.7122, 0.5429, 0.9568], ["O", 0.1757, 0.1055, 0.9083], ["O", 0.9096, 0.2159, 0.3486], ["Sc", 0.9886, 0.3605, 0.8558], ["O", 0.9589, 0.4507, 0.6991], ["O", 0.6293, 0.9316, 0.2226], ["O", 0.92, 0.6845, 0.5955], ["Si", 0.4371, 0.1071, 0.7664], ["Si", 0.1093, 0.449, 0.2216], ["Si", 0.6414, 0.0583, 0.1808], ["Sc", 0.9487, 0.2053, 0.1561], ["O", 0.92, 0.5061, 0.4985], ["O", 0.0233, 0.5518, 0.2264], ["O", 0.2574, 0.3225, 0.5033], ["O", 0.6584, 0.601, 0.8106], ["Si", 0.5451, 0.556, 0.7545], ["O", 0.5802, 0.097, 0.449], ["O", 0.1461, 0.141, 0.1158], ["Si", 0.0004, 0.1097, 0.6912], ["Si", 0.6651, 0.3986, 0.3375], ["O", 0.748, 0.4525, 0.6244], ["O", 0.5431, 0.1344, 0.2322], ["O", 0.4624, 0.3338, 0.589], ["O", 0.1036, 0.9228, 0.0595], ["Si", 0.8633, 0.633, 0.4827], ["Sc", 0.0517, 0.5853, 0.6398], ["O", 0.9986, 0.2293, 0.9882], ["O", 0.7841, 0.4519, 0.3125], ["O", 0.9714, 0.0466, 0.1817], ["O", 0.7599, 0.8075, 0.0973], ["O", 0.4912, 0.0753, 0.6482], ["Si", 0.5172, 0.675, 0.122], ["O", 0.0203, 0.3516, 0.1939], ["Sc", 0.518, 0.4136, 0.097], ["O", 0.6123, 0.4511, 0.4493], ["Si", 0.17, 0.8725, 0.346], ["O", 0.4444, 0.2636, 0.3842], ["O", 0.1989, 0.606, 0.7816], ["Si", 0.6498, 0.0894, 0.9161], ["O", 0.7247, 0.2022, 0.9178], ["O", 0.6436, 0.0569, 0.0475], ["O", 0.676, 0.9766, 0.6145], ["O", 0.8319, 0.401, 0.9102], ["O", 0.5529, 0.5722, 0.0447], ["Si", 0.0957, 0.6249, 0.8761], ["O", 0.5577, 0.5701, 0.6218], ["O", 0.5414, 0.796, 0.0616], ["Si", 0.129, 0.1954, 0.9921], ["O", 0.1645, 0.5342, 0.536], ["Si", 0.3911, 0.9246, 0.3946], ["O", 0.2943, 0.8299, 0.0729], ["O", 0.6879, 0.2673, 0.3635], ["O", 0.8837, 0.2968, 0.552], ["O", 0.3044, 0.5007, 0.9384], ["O", 0.8264, 0.6832, 0.9289], ["Si", 0.3251, 0.7794, 0.1942], ["Si", 0.7757, 0.1695, 0.352], ["Si", 0.4286, 0.3538, 0.7168], ["Si", 0.2678, 0.4043, 0.026], ["O", 0.2676, 0.89, 0.4378], ["Sc", 0.8788, 0.4619, 0.1888], ["O", 0.0515, 0.8334, 0.382], ["O", 0.319, 0.4323, 0.7289], ["O", 0.7568, 0.1049, 0.2361], ["O", 0.3761, 0.3455, 0.0726], ["O", 0.8043, 0.8455, 0.7295], ["O", 0.3638, 0.4721, 0.4348], ["Si", 0.8764, 0.421, 0.5954], ["Si", 0.5616, 0.0113, 0.553], ["O", 0.3883, 0.0548, 0.3617], ["O", 0.2082, 0.7634, 0.2628], ["Si", 0.7586, 0.3134, 0.9839], ["O", 0.3255, 0.034, 0.7723], ["O", 0.0567, 0.5037, 0.9145]]}, "structure_after_r2scan": {"lattice_angstrom": [[12.151, -0.051, -0.181], [-0.051, 12.294, -0.268], [-0.181, -0.268, 11.857]], "sites_fractional": [["O", 0.7145, 0.0084, 0.8305], ["O", 0.4037, 0.2338, 0.7749], ["O", 0.0132, 0.1324, 0.5529], ["O", 0.8046, 0.5826, 0.1004], ["O", 0.575, 0.4041, 0.235], ["O", 0.803, 0.1148, 0.4648], ["O", 0.0105, 0.676, 0.7941], ["Si", 0.659, 0.5214, 0.5538], ["O", 0.8877, 0.6724, 0.3698], ["O", 0.1461, 0.7205, 0.9701], ["O", 0.5207, 0.4216, 0.7834], ["O", 0.4938, 0.9173, 0.4861], ["O", 0.3886, 0.6723, 0.1524], ["O", 0.1016, 0.0292, 0.7214], ["Si", 0.3064, 0.5296, 0.8113], ["O", 0.4156, 0.6037, 0.7923], ["Si", 0.2277, 0.4414, 0.4631], ["Si", 0.2018, 0.0167, 0.8131], ["O", 0.1629, 0.4306, 0.3438], ["O", 0.2027, 0.897, 0.8661], ["O", 0.1767, 0.3146, 0.9672], ["Si", 0.388, 0.3374, 0.4744], ["Si", 0.4902, 0.1407, 0.3541], ["Si", 0.643, 0.8144, 0.1537], ["Si", 0.9149, 0.1899, 0.4877], ["O", 0.8156, 0.305, 0.1098], ["Si", 0.1865, 0.847, 0.9888], ["O", 0.0138, 0.2291, 0.7609], ["O", 0.5228, 0.093, 0.8693], ["Sc", 0.0085, 0.7133, 0.2748], ["Si", 0.0957, 0.0219, 0.1558], ["Si", 0.8468, 0.7057, 0.0632], ["O", 0.4087, 0.8565, 0.2722], ["O", 0.9629, 0.7387, 0.1183], ["O", 0.1662, 0.9832, 0.2648], ["O", 0.2036, 0.4636, 0.1327], ["Sc", 0.8521, 0.7149, 0.762], ["O", 0.7301, 0.6243, 0.5139], ["O", 0.6032, 0.7077, 0.2222], ["O", 0.6501, 0.3886, 0.9959], ["Si", 0.7748, 0.9784, 0.7126], ["O", 0.8805, 0.0589, 0.7009], ["Sc", 0.7122, 0.5397, 0.9546], ["O", 0.1829, 0.1089, 0.9104], ["O", 0.9095, 0.2214, 0.349], ["Sc", 0.9936, 0.3618, 0.8636], ["O", 0.9607, 0.4516, 0.7082], ["O", 0.6309, 0.9305, 0.2194], ["O", 0.9227, 0.6816, 0.6015], ["Si", 0.436, 0.1065, 0.7645], ["Si", 0.1091, 0.4499, 0.2231], ["Si", 0.6404, 0.0531, 0.1774], ["Sc", 0.9481, 0.2076, 0.1546], ["O", 0.9158, 0.5025, 0.5057], ["O", 0.0263, 0.5521, 0.2307], ["O", 0.2562, 0.3148, 0.4993], ["O", 0.643, 0.6016, 0.8214], ["Si", 0.5348, 0.5522, 0.7577], ["O", 0.5804, 0.1042, 0.4504], ["O", 0.1449, 0.1438, 0.1192], ["Si", 0.0031, 0.1148, 0.6912], ["Si", 0.6651, 0.3966, 0.3338], ["O", 0.7481, 0.4537, 0.6321], ["O", 0.5426, 0.1269, 0.229], ["O", 0.4595, 0.3254, 0.59], ["O", 0.1037, 0.9286, 0.0547], ["Si", 0.8611, 0.6266, 0.4876], ["Sc", 0.0522, 0.58, 0.6459], ["O", 0.9954, 0.2216, 0.9874], ["O", 0.7812, 0.4534, 0.3117], ["O", 0.9711, 0.0523, 0.178], ["O", 0.7638, 0.8012, 0.1063], ["O", 0.4928, 0.0756, 0.6468], ["Si", 0.516, 0.6757, 0.1151], ["O", 0.0186, 0.3557, 0.188], ["Sc", 0.5166, 0.4131, 0.0878], ["O", 0.6135, 0.4462, 0.4493], ["Si", 0.1738, 0.8761, 0.341], ["O", 0.4429, 0.2612, 0.3777], ["O", 0.1913, 0.5932, 0.7846], ["Si", 0.6494, 0.0877, 0.9142], ["O", 0.7197, 0.2009, 0.9213], ["O", 0.6441, 0.049, 0.0427], ["O", 0.682, 0.9841, 0.6089], ["O", 0.8351, 0.394, 0.9126], ["O", 0.5512, 0.568, 0.0441], ["Si", 0.0965, 0.6249, 0.8845], ["O", 0.5547, 0.562, 0.6242], ["O", 0.5478, 0.7888, 0.0521], ["Si", 0.1261, 0.1945, 0.9938], ["O", 0.1651, 0.5229, 0.5469], ["Si", 0.3951, 0.9283, 0.3907], ["O", 0.2991, 0.845, 0.0672], ["O", 0.6896, 0.2691, 0.357], ["O", 0.8817, 0.2983, 0.5588], ["O", 0.2987, 0.4968, 0.9411], ["O", 0.8252, 0.6823, 0.9274], ["Si", 0.3268, 0.7864, 0.1846], ["Si", 0.7768, 0.1741, 0.347], ["Si", 0.424, 0.3474, 0.7187], ["Si", 0.2638, 0.4037, 0.0278], ["O", 0.2744, 0.8947, 0.4338], ["Sc", 0.878, 0.4634, 0.1907], ["O", 0.0611, 0.8323, 0.383], ["O", 0.3127, 0.4203, 0.7297], ["O", 0.7562, 0.1041, 0.2308], ["O", 0.3732, 0.3442, 0.0663], ["O", 0.8143, 0.8557, 0.724], ["O", 0.3614, 0.4639, 0.4427], ["Si", 0.8745, 0.4217, 0.6032], ["Si", 0.5663, 0.0176, 0.5502], ["O", 0.3896, 0.055, 0.3592], ["O", 0.2113, 0.772, 0.251], ["Si", 0.7587, 0.3136, 0.9844], ["O", 0.3245, 0.0349, 0.7675], ["O", 0.0548, 0.511, 0.9279]]}, "run_times": ["r²SCAN and HSE06 on the channel's crystal in our DFT code (8 atoms): 8 s on 16 vCPUs (Intel Xeon).", "melt, quench and vibrations of the glass with PET-MAD, 6 runs (116 atoms): 1,742 to 3,213 s each on 4 vCPUs (AMD EPYC, Intel Xeon).", "r²SCAN relaxation of the glass in our DFT code, 6 runs (116 atoms): 104 to 599 s each on 16 vCPUs (AMD EPYC, Intel Xeon).", "levels of the glass in our DFT code, once with HSE06 and twice with dielectric-dependent PBE0, 6 runs (116 atoms): 260 to 508 s each on 16 vCPUs (AMD EPYC, Intel Xeon).", "melt and quench of the insulator on the channel with PET-MAD, 10 runs (296 atoms): 792 to 1,860 s each on 16 vCPUs (AMD EPYC, Intel Xeon).", "r²SCAN relaxation of the stack in our DFT code, 10 runs (392 atoms): 234 to 524 s each on 16 vCPUs (AMD EPYC, Intel Xeon)."]}